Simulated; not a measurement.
{"formula": "CuHgPtO4", "space_group": "Imma", "property": "magnetic ground state among collinear orders", "method": {"name": "r²SCAN+U (U = 3 eV on Cu)", "program": "dft", "known_error": "It can choose the wrong order, or give one to a crystal that really has none, and on three antiferromagnets of divalent Cu in our tests, r²SCAN with a U made the strongest coupling 1.3 to 1.9 times the measured one. Its competing phases and elements may have used any of our builds. Put on one zero, their energies agreed within 0.13 meV per atom in nine of ten, but about one magnetic run in fifty ended in another state."}, "notes": ["The moments are spins alone, and a site's is that within a sphere whose radius is about 0.4 of its atom's shortest bond.", "A label such as O1 counts that element's sites, in the structure's order.", "The values with spin–orbit coupling rest on a further run, with no atom moved and the spins started along c. All the others leave it out.", "In our tests on ten oxides and oxychlorides of divalent Cu, the gap in r²SCAN with a U missed measured ones by 0.4 eV on average, and was from 1.0 too narrow to 0.4 too wide.", "Where Cu is beyond divalent, the gap and the moments can be false: r²SCAN with a U gave both to LaCuO₃, whose films are paramagnetic metals (Wang et al., arXiv:2504.07369, 2025)."], "caution": "Some of these results are doubtful; see the notes after them.", "values": {"magnetic_order": "antiferromagnetic", "kind_of_order_is_decided_in_this_method": true, "net_moment_μB_per_formula_unit": 0.0, "site_moments_μB": {"Cu": [0.67, -0.67], "O1": [0.13, -0.13, 0.0]}, "with_spin_orbit": {"sizes_of_spin_moments_μB": {"Cu": 0.67}}, "without_it_on_the_same_k_points": {"sizes_of_spin_moments_μB": {"Cu": 0.67}}, "list_of_orders": [{"order": "the ground state's order (spins opposed in half of the Cu–Cu pairs at 2.87 Å, half at 5.80 Å and all at 6.26 Å)", "energy_meV_per_magnetic_atom": -5.6}, {"order": "spins opposed in half of the Cu–Cu pairs at 2.87 Å, half at 5.80 Å and none at 6.26 Å", "energy_meV_per_magnetic_atom": -3.1}, {"order": "spins opposed in none of the Cu–Cu pairs at 2.87 Å, half at 5.80 Å and all at 6.26 Å", "energy_meV_per_magnetic_atom": -2.8}, {"order": "parallel spins", "energy_meV_per_magnetic_atom": 0}, {"order": "spins opposed in all of the Cu–Cu pairs at 2.87 Å, half at 5.80 Å and all at 6.26 Å", "energy_meV_per_magnetic_atom": 3.3}]}, "structure": {"cell": {"a": 5.737, "b": 6.261, "c": 9.755}, "sites": [["Cu", "4c", 0.25, 0.25, 0.25], ["Hg", "4e", 0, 0.25, 0.6655], ["Pt", "4a", 0, 0, 0], ["O", "8h", 0, 0.0431, 0.2048], ["O", "8i", 0.2235, 0.25, 0.9979]], "relaxed_in": "r²SCAN+U (U = 3 eV on Cu)", "starting_structure": "a calculated one from the Alexandria database"}, "ground_state": {"method": "r²SCAN+U", "program": "dft", "energy_above_hull_meV_per_atom": 0}, "notes_on_the_results": {"notes": ["By their coarse meshes of k-points, the list's energies can be several meV off.", "Spins are opposed in half of the Cu–Cu pairs at 2.87 Å. The spins form (110) layers 2.1 Å apart, two up and two down.", "This is the lowest state found from nine collinear starts. The list's distances and energies, per Cu, are from rougher runs with fewer k-points, on the structure relaxed from parallel spins. With the full k-points, and relaxed only where that promised a gain, this state lies 5.6 meV per Cu below parallel spins. Relaxing this order promised next to no gain, so its structure is the one to which the parallel start relaxed. The list leaves out further states, from +0.5 up.", "The electrons with a U may settle in several states, and this is the lowest that a search found in this cell."]}}